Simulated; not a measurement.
{"formula": "CaBi2", "space_group": "Cmcm", "property": "relaxed structure and ground state", "method": {"name": "r²SCANh", "program": "dft", "in_general": "The crystal is relaxed with density functional theory in a plane-wave PAW code, using r²SCANh, a hybrid of r²SCAN with a tenth of exact exchange, with spin. DFT starts from a learned potential's guess (PET-MAD or PET-OMat) where that lies near the starting structure, and from the starting structure too where the guess goes far. A few collinear magnetic orders are tried wherever a moment survives, and the relaxation keeps the starting symmetry unless such an order lowers it. All this is at 0 K, for perfectly ordered crystals, without zero-point energy, spin–orbit coupling, a Hubbard U or long-range dispersion forces. Here r²SCAN relaxes each crystal first and searches its magnetic orders. r²SCANh then relaxes it again on a coarser k-mesh, and its energy is corrected to the usual mesh by the change that r²SCAN shows between the two. That leaves an error of about 2 meV per atom in an insulator, and up to 20 in a metal. Where both functionals give a crystal no moments and a gap of over 0.15 eV, and r²SCAN shows that the coarser mesh displaces its structure, that is corrected in the same way."}, "notes": ["r²SCANh began from r²SCAN's result, and ran on a coarser k-mesh. Its energy is corrected to the usual mesh by the change that r²SCAN shows between the two, which in a metal leaves it uncertain by 5 to 20 meV per atom."], "values": {"volume_Å3_per_atom": 31.06, "density_g_per_cm3": 8.16, "formation_energy_eV_per_atom": -0.625, "band_gap_eV": 0.0, "magnetic_order": "none"}, "structure": {"cell": {"a": 4.754, "b": 17.291, "c": 4.535}, "sites": [["Ca", "4c", 0, 0.1023, 0.25], ["Bi", "4c", 0, 0.4372, 0.25], ["Bi", "4c", 0, 0.7424, 0.25]], "relaxed_in": "r²SCANh", "starting_structure": "a measured one from the Crystallography Open Database", "before_relaxation": {"space_group": "Cmcm", "cell": {"a": 4.697, "b": 17.069, "c": 4.613}, "sites": [["Ca", "4c", 0, 0.0974, 0.25], ["Bi", "4c", 0, 0.4342, 0.25], ["Bi", "4c", 0, 0.7449, 0.25]]}}, "measured": ["Measured at an unlisted temperature: a = 4.697 Å, b = 17.069 Å and c = 4.613 Å (Winiarski et al., Physical Chemistry Chemical Physics, 2016; COD 7226121). The relaxed volume is 0.8% larger. In the measured cell, the relaxed fractional coordinates put every atom within 0.09 Å of its measured place. One Ca atom's 2 nearest Ca in the measured crystal lie at a mean of 4.05 Å, and in the relaxed one the same atoms lie at a mean of 4.20 Å. Either the calculation or the measurement may be at fault, since published coordinates are often much less sure than the cell."], "notes_on_the_results": {"notes": ["Relaxed CaBi₂: space group Cmcm, 6 atoms in the primitive cell, 31.06 Å³ per atom, 8.16 g/cm³", "Neighbours: Ca has 10 Bi at 3.36 to 3.72 Å. Bi1 has 2 Bi at 3.14 Å and 6 Ca (4 at 3.36 and 2 at 3.72 Å). Bi2 has 4 Bi at 3.30 Å and 4 Ca (2 at 3.39 and 2 at 3.51 Å).", "Formation energy: −0.625 eV per atom, from fcc Ca (space group Fm-3m) and rhombohedral Bi (space group R-3m).", "Magnetism: no moments.", "r²SCAN had relaxed the crystal to 31.18 Å³ per atom.", "Band gap (r²SCANh): none, so it is a metal."]}, "run_times": {"this_calculation": ["r²SCAN single point, 6 runs (6 atoms): from 6 s (48 k-points, spin-polarised) to 17 s (512 k-points) on 4 vCPUs (AMD EPYC), summing to 63 s.", "r²SCAN relaxation (6 atoms, 224 k-points, 6 steps): 15 s on 4 vCPUs (AMD EPYC).", "r²SCAN relaxation (6 atoms, 448 k-points, 4 steps): 22 s on 16 vCPUs (Intel Xeon).", "r²SCANh relaxation (6 atoms, 100 k-points, 4 steps): 2.2 min on 16 vCPUs (AMD EPYC).", "Together these used 46 vCPU-minutes."]}}